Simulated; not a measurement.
{"formula": "FeSb2O4", "space_group": "P4_2/m", "property": "altermagnetism and spin splitting", "method": {"name": "r²SCAN+U (U = 2.5 eV on Fe)", "program": "dft", "known_error": "Its classing of a given order agreed with a second analysis for all 137 antiferromagnets in our tests, so it is as sure as the calculated order and structure."}, "notes": ["The values leave out spin–orbit coupling.", "The remaining notes are on the crystal's structure and ground state.", "In our tests on oxides, the gap in r²SCAN with a U missed measured ones by 0.5 eV on average, and was about as often too wide as too narrow.", "r²SCAN+U can choose the wrong magnetic order, or give one to a crystal that really has none."], "structure": {"cell": {"a": 8.526, "c": 6.482}, "sites": [["Fe", "4i", 0, 0.5, 0.2408], ["Sb", "4j", 0.1915, 0.0573, 0], ["Sb", "4j", 0.3171, 0.7003, 0], ["O", "4j", 0.1115, 0.6086, 0], ["O", "4j", 0.4046, 0.1304, 0], ["O", "8k", 0.1265, 0.2653, 0.2986]], "relaxed_in": "r²SCAN+U (U = 2.5 eV on Fe)", "starting_structure": "a calculated one from the Alexandria database"}, "values": {"is_altermagnet": false, "largest_spin_moment_within_a_sphere_μB": 3.43, "best_other_order_less_best_altermagnet_meV_per_magnetic_atom": -1.2}, "measured": ["Measured on FeSb2O4 (P42/mbc): ordered moment 3.8 μB (for Fe, 4.2 K).", "Measured on Fe(SbO2)2 (P42/mbc): ordered moment 3.8 μB (for Fe, 4.2 K, neutron powder diffraction).", "Measured on FeSb2O4 (P42/mbc): ordered moment 3.8 μB (for Fe, roughly, at 4.2 K, by neutron diffraction, on a powder)."], "ground_state": {"method": "r²SCAN+U", "program": "dft", "energy_above_hull_meV_per_atom": 136, "magnetic_order": "antiferromagnetic"}, "notes_on_the_results": {"notes": ["In the calculated order, spins are parallel out to 3.12 Å, and opposed in all of the Fe–Fe pairs at 3.36 Å. The real crystal's pattern can be another.", "It isn't an altermagnet, since a translation takes one spin's atoms to the other's, which makes the two spins' bands the same at every k-point. Of the orders that were searched, the best altermagnet lies 1.2 meV per Fe higher.", "The remaining notes are on the crystal's structure and ground state.", "Started from a learned potential's guess instead, DFT relaxes the crystal into another form, with space group P4_2/mbc and 15.97 Å³ per atom, which is 136 meV per atom lower.", "The crystal lies 136 meV per atom above another structure of this formula, one from the Materials Project in space group P4_2/mbc."]}}